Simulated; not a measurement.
{"formula": "Mg3ZnO4", "space_group": "Cmmm", "property": "point defect", "of": {"defect": "interstitial Mg"}, "method": {"name": "r²SCAN supercell at one k-point, searched from several starting structures in PBEsol, corrected for its size, and set against HSE06's band edges", "program": "VASP 6.6.1, with our DFT code for the band edges and the permittivity, and pydefect 0.10.1 for the correction"}, "notes": ["Charges from +2 to 0 were calculated, in a supercell of 96 atoms whose images lie 10.3 Å apart. There, at one mean-value k-point, away from Γ, VASP relaxed six defect structures with PBEsol, and then, with r²SCAN, the best at each charge that the defect held. A relaxation stops, often at its first step in the second functional, once it is predicted to gain under 4 meV more in the first or 8 meV in the second, and that gain is counted. One that runs out of steps may have up to 50 meV left. The size correction (after Kumagai and Oba) uses a static permittivity of 12.0 to 12.8 by axis.", "O₂ is taken as no richer than at 1000 K and 1 bar, and all else is at 0 K.", "Only its likeliest places were calculated, so a lower one may have been missed. Only the nearest neighbours are listed, so longer bonds may be left out. HSE06 often makes so wide a gap too narrow, by a few tenths of an eV or, in the widest, by over 2 eV, so levels may lie further from one edge or both than is given, and one just inside the true gap may be missed. The edges' error also passes into the formation energies of charged states, and of those with a shallow or localised carrier.", "The remaining notes are on the crystal's structure and ground state.", "The gap in r²SCAN is typically 20 to 30% too narrow, by our tests."], "caution": "Some of these results are doubtful; see the notes after them.", "structure": {"cell": {"a": 5.965, "b": 8.44, "c": 2.987}, "sites": [["Mg", "2a", 0, 0, 0], ["Mg", "4f", 0.25, 0.25, 0.5], ["Zn", "2b", 0.5, 0, 0], ["O", "4h", 0.2452, 0, 0.5], ["O", "4i", 0, 0.2473, 0]], "relaxed_in": "r²SCAN", "starting_structure": "a calculated one from the Alexandria database"}, "values": {"host_band_gap_eV": 5.29, "stable_charges": [2, 1], "further_charges_may_be_stable": true, "transition_levels": [{"charges": "+2/+1", "above_valence_band_eV": null, "below_conduction_band_eV": null}], "formation_energy_with_fermi_level_at_valence_band_top_eV": {"+2": 0.3, "+1": null}, "formation_energy_with_fermi_level_in_mid_gap_eV": 5.59, "growth_for_these_energies": {"favours_the_defect": "most", "chemical_potentials_from_elements_at_0_K_eV": {"Mg": -2.67}, "in_equilibrium_with": ["the phases into which the crystal would decompose, in its place", "elemental Zn", "solid MgO from the Materials Project", "solid ZnO from the Materials Project"]}, "opposite_growth": {"chemical_potentials_from_elements_at_0_K_eV": {"Mg": -4.85}, "in_equilibrium_with": ["the phases into which the crystal would decompose, in its place", "O₂ gas at 1000 K and 1 bar", "solid MgO from the Materials Project"], "adds_to_formation_energy_eV": 2.17}, "unpaired_electrons": {"+2": 0, "+1": 1}}, "ground_state": {"method": "r²SCAN", "program": "our DFT code", "energy_above_hull_meV_per_atom": 24, "magnetic_order": "none"}, "notes_on_the_results": {"notes": ["Aligned by the mean electrostatic potential, HSE06's valence-band top lies 0.94 eV below r²SCAN's, and its conduction-band bottom 0.16 eV above r²SCAN's, whose gap is 4.19 eV with the supercell's settings. Unless it is said below, a deep level stays put while those edges move, so its depth changes by that edge's shift.", "It isn't known whether the defect can turn negative.", "At a charge of +2, it has 4 O at 1.83 to 1.96 Å, and 2 Zn atoms have moved 0.6 to 0.7 Å away from it. At a charge of +1 the defect has the localised electron. 39% of its orbital is on one Zn, with 32% in all on four O and 8% on one Mg nearby. The Zn's 3 bonds to O, of 1.87 to 1.95 Å, lengthen by between 0.02 and 0.06 Å. Farther out, one Mg at 2.34 Å moves most, by 0.28 Å.", "These energies put the crystal 24 meV per atom above its competing phases of other formulas, which is within the functional's error, so it is taken as level with them, which narrows the chemical potentials' range or fixes them. From its element at 0 K, whatever else that would form, it costs 2.67 eV less.", "The following capture's numbers are only for information, and aren't settled, since the energy of one of its two charges isn't. At a charge of +1 the defect can capture a hole from the valence-band top, which frees 3.84 eV. The atoms then move, by 3.3 amu^½ Å in mass-weighted distance, and give 1.37 eV to phonons, so the emission peaks at 2.47 eV. Of that relaxation, 0.45 eV is the correction for the cell's size, mostly for the ions' polarisation beyond it. The motion and its forces are only those within the cell. By the forces that set off that motion, the phonons' mean energy is 72 meV, and so the Huang–Rhys factor is 19. That makes the band 0.74 eV wide at half its height in the cold, and 0.78 eV at 300 K. The two states' parabolas cross 1.1 eV up, which is the classical barrier to capture without light. Any error in HSE06's gap passes into these energies.", "These further numbers aren't settled. By r²SCAN's own states, at +2, +1 and 0, without the trapped one, (+1/0) lies 0.13 eV below the conduction-band bottom.", "At a charge of +1 the electron is loosely trapped. In our tests such ones came out up to 1.1 eV deeper than in HSE06, so that charge's energy and levels aren't settled. Whether a charge more negative than +1 is stable isn't known, since that turns on an energy that this method can't give.", "These numbers aren't settled, and are only for information. With the Fermi level at the valence-band top, the formation energy came out at 4.14 eV at a charge of +1 and 9.40 eV or less at 0. A bound isn't a run's energy, but that of the next charge with a weakly bound carrier added. A localised carrier's energy is from an orbital of the distorted cell without it, and moves with its band edge from r²SCAN to HSE06. Counted from the valence-band top, the runs put the level (+2/+1) at 3.84 eV.", "Another form of this crystal is 1 meV per atom lower, so this one may be unstable to a distortion that this supercell can't hold."], "on_the_method": {"known_error": "This sort of defect wasn't checked systematically, but donors' levels deeper than 0.1 eV were 0.4 eV from measured ones on average, and anion vacancies' 0.6 eV; formation energies were 0.5 eV off for Schottky and Frenkel pairs, nearly all in halides, and a like calculation of neutral oxygen vacancies was 0.8 eV off."}}, "run_times": {"this_property": ["Our DFT code, r²SCAN single point (8 atoms, 120 k-points): 3 s on 4 vCPUs (AMD EPYC).", "Our DFT code, HSE06 single point with band energies (8 atoms, 105 k-points, bands at 4 k-points): 17 s on 16 vCPUs (Intel Xeon).", "Our DFT code, r²SCAN single point with band energies (8 atoms, 250 k-points, bands at 4 k-points): 4 s on 4 vCPUs (AMD EPYC).", "Our DFT code, r²SCAN DFPT Γ-point phonons, permittivity and Born charges with their ground state (8 atoms, 120 k-points, further k-points of its own for the field's response): 10 s on 16 vCPUs (AMD EPYC).", "pydefect, finite-size charge corrections, 11 runs: 2 to 7 s each on 4 vCPUs (AMD EPYC), summing to 42 s.", "Its runs, timed or not, include those on the perfect crystal, and any on an element, but not those behind its hull of competing phases."]}}